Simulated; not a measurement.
{"formula": "Ca3Zn8In", "space_group": "R3m", "property": "electric field gradients and quadrupole couplings", "method": {"name": "r²SCAN", "program": "dft", "known_error": "In our tests on 74 crystals, 83 quadrupole couplings of various elements lay typically 10% from the measured ones, and within 25% four times in five, though small ones can be far off."}, "notes": ["The gradients are for atoms at rest. Vzz is the tensor's principal value of largest size. A coupling is the size of eQVzz/h, for the isotope's tabulated quadrupole moment Q (Stone, IAEA, INDC(NDS)-0833, 2021). A site's number counts its element's sites in the structure's order.", "Spin–orbit coupling is left out, which can move the gradients at and beside In. In our tests it moved some heavy elements' by next to nothing, and Bi's in Bi₂Se₃ by over half."], "caution": "Some of these results are doubtful; see the notes after them.", "structure": {"cell": {"a": 5.451, "c": 26.574}, "sites": [["Ca", "3a", 0, 0, 0], ["Ca", "3a", 0, 0, 0.1255], ["Ca", "3a", 0, 0, 0.5042], ["Zn", "3a", 0, 0, 0.3142], ["Zn", "3a", 0, 0, 0.8145], ["Zn", "9b", 0.1651, 0.8349, 0.3972], ["Zn", "9b", 0.166, 0.834, 0.8965], ["In", "3a", 0, 0, 0.6293]], "relaxed_in": "r²SCAN", "starting_structure": "a calculated one from the Alexandria database"}, "values": {"sites": {"Ca1": {"Vzz_1e21_V_per_m2": -0.13, "asymmetry": 0.0, "isotope": "43Ca", "quadrupole_coupling_size_MHz": 0.13, "highest_NQR_line_MHz": 0.028}, "Ca2": {"Vzz_1e21_V_per_m2": -0.16, "asymmetry": 0.0, "isotope": "43Ca", "quadrupole_coupling_size_MHz": 0.162, "highest_NQR_line_MHz": 0.035}, "Ca3": {"Vzz_1e21_V_per_m2": 0.16, "asymmetry": 0.0, "isotope": "43Ca", "quadrupole_coupling_size_MHz": 0.158, "highest_NQR_line_MHz": 0.034}, "Zn1": {"Vzz_1e21_V_per_m2": -2.45, "asymmetry": 0.0, "isotope": "67Zn", "quadrupole_coupling_size_MHz": 7.24, "highest_NQR_line_MHz": 2.17}, "Zn2": {"Vzz_1e21_V_per_m2": 1.43, "asymmetry": 0.0, "isotope": "67Zn", "quadrupole_coupling_size_MHz": 4.23, "highest_NQR_line_MHz": 1.27}, "Zn3": {"Vzz_1e21_V_per_m2": -2.43, "asymmetry": 0.93, "isotope": "67Zn", "quadrupole_coupling_size_MHz": 7.17, "highest_NQR_line_MHz": 1.92}, "Zn4": {"Vzz_1e21_V_per_m2": 2.72, "asymmetry": 0.27, "isotope": "67Zn", "quadrupole_coupling_size_MHz": 8.02, "highest_NQR_line_MHz": 2.37}, "In": {"Vzz_1e21_V_per_m2": -2.26, "asymmetry": 0.0, "Vzz_axis": "along c (towards a neighbouring Ca)", "isotope": "115In", "quadrupole_coupling_size_MHz": 42.2, "highest_NQR_line_MHz": 7.03}}}, "ground_state": {"method": "r²SCAN", "program": "dft", "energy_above_hull_meV_per_atom": 91, "magnetic_order": "none"}, "notes_on_the_results": {"notes": ["By Löwdin's projections, In's p orbital along the axis of Vzz holds 1.05 electrons, and the two across it 1.02 each on average. These counts move charge from anions to cations, so they compare only between sites with like neighbours, and to about 0.03 electron. In our tests an imbalance of under 0.2 electron followed the gradient poorly.", "At Ca1, Ca2, Ca3, Zn1, Zn2, Zn3 and Zn4, a coarser mesh of k-points may change the gradient by up to a quarter, or by 0.04 × 10²¹ V/m² where it is small.", "Where the asymmetry is near 1, Vzz's sign and axis say little."]}, "run_times": {"this_property": ["r²SCAN single point with electric field gradients (12 atoms, 864 k-points): 18 s on 16 vCPUs (AMD EPYC).", "r²SCAN single point with electric field gradients (12 atoms, 500 k-points): 32 s on 4 vCPUs (AMD EPYC).", "r²SCAN single point (12 atoms, 500 k-points): 48 s on 4 vCPUs (AMD EPYC).", "Together these used 10 vCPU-minutes."]}}